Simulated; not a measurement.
{"formula": "MgAl2TiO6", "space_group": "R3", "property": "point defect", "of": {"defect": "O vacancy", "site": ["O", "9b", 0.0552, 0.7004, 0.2782]}, "method": {"name": "r²SCAN supercell at one k-point, searched from several starting structures in PBEsol, corrected for its size, and set against HSE06's band edges", "program": "VASP 6.6.1, with our DFT code for the band edges and the permittivity, and pydefect 0.10.1 for the correction", "known_error": "Seven anion vacancies' levels were 0.6 eV from measured ones on average; formation energies were 0.5 eV off for Schottky and Frenkel pairs, nearly all in halides, and a like calculation of neutral oxygen vacancies was 0.8 eV off."}, "notes": ["In such a compound of Ti, HSE06's gap may be too wide as well as too narrow, and the levels' depths err with it. The edges' error also passes into the formation energies of charged states, and of those with a shallow or localised carrier.", "The remaining notes are on the crystal's structure and ground state.", "In a wide-gap oxide of Ti, V, Nb, Ta, Mo or W, the gap in r²SCAN is typically 0 to 15% below the measured edge of absorption, by our tests."], "caution": "Some of these results are doubtful; see the notes after them.", "values": {"host_band_gap_eV": 5.24, "stable_charges": [2, 1, 0], "further_charges_may_be_stable": true, "transition_levels": [{"charges": "+2/+1", "above_valence_band_eV": 3.43, "below_conduction_band_eV": 1.81}, {"charges": "+1/0", "above_valence_band_eV": 4.01, "below_conduction_band_eV": 1.23}], "formation_energy_with_fermi_level_at_valence_band_top_eV": {"+2": -4.62, "+1": -1.19, "0": 2.82}, "formation_energy_with_fermi_level_in_mid_gap_eV": 0.62, "growth_for_these_energies": {"favours_the_defect": "most", "chemical_potentials_from_elements_at_0_K_eV": {"O": -3.8}, "in_equilibrium_with": ["the phases into which the crystal would decompose, in its place", "solid Al₂O₃ from the Materials Project", "solid MgAl₂O₄ from the Materials Project", "solid MgTi₂O₅ from the Materials Project", "solid Mg₁₁Ti₂₅O₆₀ from the Materials Project"]}, "opposite_growth": {"chemical_potentials_from_elements_at_0_K_eV": {"O": -1.1}, "in_equilibrium_with": ["the phases into which the crystal would decompose, in its place", "O₂ gas at 1000 K and 1 bar"], "adds_to_formation_energy_eV": 2.7}, "unpaired_electrons": {"+2": 0, "+1": 1, "0": 0}, "capture_of_a_carrier": {"charge_before": 1, "captures": "hole", "zero_phonon_line_eV": 3.43, "relaxation_energy_eV": 1.14, "mean_phonon_energy_meV": 68, "huang_rhys_factor": 16.8, "classical_barrier_to_nonradiative_capture_eV": 1.15, "emission_peak_if_radiative_eV": 2.29, "emission_width_at_300_K_eV": 0.7}}, "structure": {"cell": {"a": 4.918, "c": 13.263}, "sites": [["Mg", "3a", 0, 0, 0], ["Al", "3a", 0, 0, 0.2132], ["Al", "3a", 0, 0, 0.7088], ["Ti", "3a", 0, 0, 0.5036], ["O", "9b", 0.03, 0.3474, 0.7814], ["O", "9b", 0.0552, 0.7004, 0.2782]], "relaxed_in": "r²SCAN", "starting_structure": "a calculated one from the Alexandria database"}, "ground_state": {"method": "r²SCAN", "program": "our DFT code", "energy_above_hull_meV_per_atom": 46, "magnetic_order": "none"}, "notes_on_the_results": {"notes": ["Charges from +2 to 0 were calculated, in a supercell of 80 atoms whose images lie 9.8 Å apart. There, at one mean-value k-point, away from Γ, VASP relaxed seven defect structures with PBEsol, and then, with r²SCAN, the best at each charge that the defect held. A relaxation stops, often at its first step in the second functional, once it is predicted to gain under 4 meV more in the first or 8 meV in the second, and that gain is counted. One that runs out of steps may have up to 50 meV left. The size correction (after Kumagai and Oba) uses a static permittivity of 13.8 to 15.0 by axis. Of two sites it is on the one that is lowest at a charge of +2, by 0.34 eV in PBEsol. Its other charges were started only there, and on another site its levels may differ.", "Aligned by the mean electrostatic potential, HSE06's valence-band top lies 0.80 eV below r²SCAN's, and its conduction-band bottom 0.55 eV above r²SCAN's, whose gap is 3.89 eV with the supercell's settings. Unless it is said below, a deep level stays put while those edges move, so its depth changes by that edge's shift.", "At a charge of +2, its 2 nearest Al (at first 1.84 to 1.95 Å away) move about 0.25 Å outwards, its nearest Mg (at first 2.00 Å away) moves about 0.2 Å outwards, and its nearest Ti (at first 2.04 Å away) moves about 0.15 Å outwards. At a charge of +1, with one unpaired electron and 53% of the atoms' spin on one Ti, its 2 nearest Al (at first 1.84 to 1.95 Å away) move about 0.2 Å outwards, its nearest Mg (at first 2.00 Å away) moves about 0.1 Å outwards, and its nearest Ti (at first 2.04 Å away) moves about 0.05 Å outwards. At a charge of 0, its 2 nearest Al (at first 1.84 to 1.95 Å away) move about 0.05 Å outwards, its nearest Mg (at first 2.00 Å away) moves about 0.05 Å inwards, and its nearest Ti (at first 2.04 Å away) moves about 0.05 Å inwards.", "These energies put the crystal 46 meV per atom above its competing phases of other formulas, so it is taken as level with them, which narrows the chemical potentials' range or fixes them.", "At a charge of +1 the defect can capture a hole from the valence-band top, which frees 3.43 eV. The atoms then move, by 1.7 amu^½ Å in mass-weighted distance, and give 1.14 eV to phonons, so the emission peaks at 2.29 eV. Of that relaxation, 0.36 eV is the correction for the cell's size, mostly for the ions' polarisation beyond it. The motion and its forces are only those within the cell. By the forces that set off that motion, the phonons' mean energy is 68 meV, and so the Huang–Rhys factor is 17. That makes the band 0.65 eV wide at half its height in the cold, and 0.70 eV at 300 K. The two states' parabolas cross 1.2 eV up, which is the classical barrier to capture without light. Any error in HSE06's gap passes into these energies. Stiff modes rule the phonons' mean energy, so the Huang–Rhys factor is a lower bound. The hole is taken from its band's edge, though by this method it first traps itself in this crystal, by 0.71 eV, which would lower the zero-phonon line by as much. In our tests in GaN, this method's emission peaks were 0.15 to 0.9 eV too low.", "No run was made at a negative charge, since the search stops where PBEsol shows no level of the defect's own for more electrons, so such a state isn't ruled out.", "O₂ is taken as no richer than at 1000 K and 1 bar, and all else is at 0 K. With the Fermi level less than 2.31 eV above the valence-band top its energy is below zero, so it would form until it had pushed the Fermi level back."]}, "run_times": {"this_property": ["Our DFT code, r²SCAN single point (10 atoms, 100 k-points): 6 s on 4 vCPUs (Intel Xeon).", "Our DFT code, HSE06 single point with band energies (10 atoms, 4×4×4 k-mesh, bands at 2 k-points): 18 s on 16 vCPUs (Intel Xeon).", "Our DFT code, r²SCAN single point with band energies (10 atoms, 6×6×6 k-mesh, bands at 4 k-points): 11 s on 4 vCPUs (Intel Xeon).", "Our DFT code, r²SCAN DFPT Γ-point phonons, permittivity and Born charges with their ground state (10 atoms, 100 k-points, further k-points of its own for the field's response): 15 s on 16 vCPUs (Intel Xeon).", "pydefect, finite-size charge corrections, 9 runs: 1 to 3 s each on 4 vCPUs, summing to 20 s.", "Its runs, timed or not, include those on the perfect crystal, and any on an element, but not those behind its hull of competing phases."]}}